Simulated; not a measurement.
{"formula": "Na3CeEr2S6", "space_group": "C2/m", "property": "effective masses", "method": {"name": "r²SCAN without spin–orbit coupling or phonons, as the bare bands' conductivity masses, averaged over each edge's carriers at 300 K", "program": "Our DFT code and BoltzTraP2 26.3.1", "known_error": "We have no test on magnets or on bands as narrow as its holes', whose masses depend strongly on the functional, and whose real carriers often hop as small polarons."}, "notes": ["A carrier's mass is the harmonic mean over directions.", "The distance to the next band is the least at one k-point, among the states within 0.1 eV of the edge.", "Real 4f levels, which are left out, can lie within the gap, and then take the place of a band edge.", "The moments are held in their order, which a real crystal may have lost at 300 K. Another order, even of nearly the same energy, can halve or double a heavy mass.", "Values are capped at 50 mₑ. A heavier mass is only rough, and the interpolation's noise can make it far too light.", "The remaining notes are on the crystal's structure and ground state.", "Er is calculated as trivalent, with its 4f electrons held in the core, so their moment and levels are left out. Its PAW file is pslibrary's, regenerated with an added f projector that was set by agreement with VASP.", "r²SCAN leaves the 4f electron of trivalent Ce at the Fermi level, which can make an insulator a metal. A partly filled 4f shell has several states in r²SCAN, and a calculation can end in one that is up to 0.1 eV per atom above the lowest.", "r²SCAN can choose the wrong magnetic order, or give one to a crystal that really has none."], "caution": "Some of these results are doubtful; see the notes after them.", "values": {"electron_mass_mₑ": 0.83, "electron_masses_by_direction_mₑ": {"along b": 0.81, "normal to the bc plane": 0.82, "along c": 0.85}, "electron_density_of_states_mass_mₑ": 1.7, "effective_density_of_conduction_states_at_300_K_per_cm3": 5.5e+19, "distance_to_the_next_conduction_band_of_its_spin_eV": 0.09, "hole_mass_mₑ": "over 50", "hole_masses_by_direction_mₑ": {"at 6° from c": "over 50", "along b": "over 50", "at 6° from the normal to the bc plane": "over 50"}, "hole_density_of_states_mass_mₑ": 23, "effective_density_of_valence_states_at_300_K_per_cm3": 2.8e+21, "distance_to_the_next_valence_band_of_its_spin_eV": 2.0}, "structure": {"cell": {"a": 6.948, "b": 12.036, "c": 7.008, "beta": 109.34}, "sites": [["Na", "2a", 0, 0, 0], ["Na", "4g", 0, 0.3339, 0], ["Ce", "2d", 0, 0.5, 0.5], ["Er", "4h", 0, 0.1668, 0.5], ["S", "4i", 0.2308, 0, 0.7296], ["S", "8j", 0.2491, 0.3271, 0.7283]], "relaxed_in": "r²SCAN", "starting_structure": "a calculated one from the Alexandria database"}, "ground_state": {"method": "r²SCAN", "program": "our DFT code", "energy_above_hull_meV_per_atom": 7, "magnetic_order_without_the_4f_moments_of_Er": "antiferromagnetic"}, "notes_on_the_results": {"notes": ["Holes: 380 mₑ at 6° from c, 1400 along b and 1600 at 6° from the normal to the bc plane, with a harmonic mean of 760. Their density-of-states mass, with all bands and valleys, is 23.1 mₑ. At the edge's own wavevector, the next band of its spin lies 2.00 eV lower. Among the states within 0.1 eV of the edge, that vertical distance is no smaller.", "The gap of these bands, 0.86 eV, is well under HSE06's, 2.96, so their edges may be other states than the real ones, or have other shapes.", "The conduction band may be cerium's 4f, which r²SCAN misplaces.", "The magnetic cell is twice as large as the crystal's primitive cell. That folds the bands, so the next band can be the same one, brought from another wavevector.", "The remaining notes are on the crystal's structure and ground state.", "Beside the open 4f shell of trivalent Ce, the gap in r²SCAN usually opens at the 4f levels, and one of this size was typically a third of HSE06's in our tests."]}, "run_times": {"this_property": ["Our DFT code, r²SCAN single point with band energies, 5 runs (24 atoms, 90 k-points, spin-polarised): from 90 s (bands at 55 k-points) to 4.7 min (bands at 320 k-points) on 16 vCPUs, summing to 14 min.", "BoltzTraP2, band interpolation and Boltzmann transport (24 atoms, 14 bands, 581 irreducible k-points): 7 s on 4 vCPUs (Intel Xeon).", "Together these used 3.7 vCPU-hours."]}}